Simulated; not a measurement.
{"formula": "MgB3O3(OH)5·5H2O", "space_group": "P-1", "property": "orbital make-up of the electronic states", "method": {"name": "r²SCAN+rVV10, with Löwdin's projections of the states", "program": "our DFT code", "known_error": "In our tests on 61 crystals, our DFT code and VASP agreed within 0.05 eV on a centre and 1 point on a share nine times in ten, but another choice of orbitals often changes a share by 10 to 60% of itself, and typically moves a centre by 0.1 eV, or by 0.3 for an early metal's d and 0.7 for a metal's p."}, "notes": ["Our DFT code projects the states on free atoms' orbitals, made orthogonal by Löwdin's method, and our own script averages over energy, so counts and shares are approximate.", "A shell's centre is the mean energy of the middle 80% of its filled states, over all its element's atoms, and its marks are the means around their 10% and 90% points. Its count includes its share of the bonds, so a formally empty shell has one too.", "What a shell has below the lowest energy that is counted, as in the 2s bands of N, O and F, is left out, so its count can be short.", "Energies are from the valence-band top, and states are counted down to −12 eV. A shell may have gaps between its marks, so its centre is a mean and needn't be a level. Weight in a distant band can pull a mark far out, and the centre too.", "The shares of the highest filled and the lowest empty state are means over any states that are degenerate with them. Those within 0.3 eV can differ, since a flatter band nearby can outweigh that state.", "The remaining notes are on the crystal's structure and ground state.", "The gap in r²SCAN+rVV10 is typically 20 to 30% too narrow, by our tests."], "caution": "Some of these results are doubtful; see the notes after them.", "values": {"filled_shells": {"H 1s": {"electrons_per_atom": 0.4, "centre_eV": -6.58, "lower_mark_eV": -7.8, "upper_mark_eV": -3.7}, "B 2p": {"electrons_per_atom": 1.1, "centre_eV": -5.26, "lower_mark_eV": -7.6, "upper_mark_eV": -2.7}, "O 2p": {"electrons_per_atom": 5.0, "centre_eV": -3.39, "lower_mark_eV": -7.4, "upper_mark_eV": -0.8}}, "shares_within_0.3_eV_of_the_valence_band_top_percent": {"O 2p": 98, "H 1s": 1, "the rest": 1}, "shares_within_0.3_eV_of_the_conduction_band_bottom_percent": {"H 1s": 48, "O 2p": 4, "B 2p": 1, "the rest": 47}, "shares_of_the_highest_filled_state_percent": {"O 2p": 98, "the rest": 1}, "shares_of_the_lowest_empty_state_percent": {"H 1s": 48, "O 2p": 3, "the rest": 49}}, "structure": {"cell": {"a": 6.376, "b": 8.246, "c": 10.443, "alpha": 105.75, "beta": 99.14, "gamma": 109.24}, "sites": [["Mg", "2i", 0.1958, 0.3463, 0.2689], ["H", "2i", 0.0419, 0.7226, 0.19], ["H", "2i", 0.0292, 0.297, 0.4659], ["H", "2i", 0.0819, 1.0179, 0.8743], ["H", "2i", 0.1364, 0.5468, 0.7599], ["H", "2i", 0.1737, 0.2508, 0.7664], ["H", "2i", 0.146, 0.9044, 0.4017], ["H", "2i", 0.1947, 0.0271, 0.1647], ["H", "2i", 0.1824, 0.7269, -0.0005], ["H", "2i", 0.2294, 0.2285, 0.4788], ["H", "2i", 0.2441, 0.5227, 0.0819], ["H", "2i", 0.2898, 0.3373, 0.0295], ["H", "2i", 0.3177, 0.6883, 0.4536], ["H", "2i", 0.377, 0.5336, 0.616], ["H", "2i", 0.4239, 0.7055, 0.3281], ["H", "2i", 0.4054, 0.1216, 1.028], ["B", "2i", 0.3064, 0.9833, 0.6027], ["B", "2i", 0.3522, 0.7678, 0.7265], ["B", "2i", 0.4957, 0.8835, 0.1456], ["O", "2i", 0.0492, 0.2897, 0.7427], ["O", "2i", 0.0743, 0.0721, 0.1826], ["O", "2i", 0.1431, 0.6681, 0.7641], ["O", "2i", 0.1937, 0.3327, 0.4697], ["O", "2i", 0.213, 0.3999, 0.0875], ["O", "2i", 0.2434, 0.0151, 0.4826], ["O", "2i", 0.2573, 0.7417, 0.0927], ["O", "2i", 0.2659, 0.8091, 0.6001], ["O", "2i", 0.3331, 0.6186, 0.3661], ["O", "2i", 0.3614, 0.1553, 0.9468], ["O", "2i", 0.4064, 0.1318, 0.7218], ["O", "2i", 0.4755, 0.6493, 0.6907], ["O", "2i", 0.4901, 0.0636, 0.1655]], "relaxed_in": "r²SCAN+rVV10", "starting_structure": "a measured one from the Crystallography Open Database"}, "ground_state": {"method": "r²SCAN+rVV10", "program": "our DFT code", "energy_above_hull_meV_per_atom": 0, "magnetic_order": "none"}, "notes_on_the_results": {"notes": ["The rest of the states lies in shells that aren't named, such as most elements' outer s, or in no orbital, as between the atoms. At the conduction-band bottom it is so large that the named shells are a poor description. Most metals' empty p shells aren't projected on, so their neighbours' counts and shares take in part of that weight.", "The remaining notes are on the crystal's structure and ground state.", "Learned potentials relaxed some other structures of this formula and put them higher, and DFT didn't calculate them, so one may still be lower."]}, "run_times": {"this_property": ["Our DFT code, r²SCAN+rVV10 single point with density of states (64 atoms, 60 k-points, 480-point k-mesh for the density of states): 2.2 min on 16 vCPUs (AMD EPYC)."]}}